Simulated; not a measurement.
{"formula": "La2Ir3AlSi4", "space_group": "P-4m2", "property": "optical response and colour of a metal", "method": {"name": "r²SCAN", "program": "dft", "known_error": "In our tests on 21 metals, its reflectance near 633 nm missed the measured one by 4 percentage points in the median, but by 19 to 28 in copper, TiN and AuAl₂, and in an earlier test by 38 in VN."}, "notes": ["The spectrum is that of independent particles, without local fields or spin–orbit coupling. The free electrons' damping isn't calculated, but taken as 0.1 eV. The transitions between bands are smeared by 0.1 eV, and their lifetimes, which would smooth peaks and dips, are left out.", "A reflectance is a flat surface's at normal incidence, and the colour is that of its mirror reflection in daylight. They and ε are means over polarisations. The film is free-standing and has that mean ε, and the sunlight is AM1.5G. The sphere is far smaller than the wavelength, and a value for a range is a mean over photon energy.", "r²SCAN misplaces the f levels of La, so the transitions from or to them are unreliable.", "The lowest plasmon is taken as the first energy at which ε₁ rises through zero with an ε₂ under 2, or under 5 if that zero is sharp. The strongest peak of energy loss can lie far higher. Over 8 eV ε₁ often grazes zero, so the plasmon can be many eV wide, and another zero could have counted. Its energy hasn't been tested against measurement."], "values": {"unscreened_plasma_energy_of_free_electrons_eV": 4.07, "least_unscreened_plasma_energy_over_polarisations_eV": 2.23, "polarisation_of_plasmon_and_onset": "across c", "lowest_plasmon_eV": 16.06, "interband_onset_eV": null, "reflectance_percent": {"450 nm": 40, "550 nm": 45, "633 nm": 49, "650 nm": 51}, "permittivity_at_633_nm": {"ε1": -1.7, "ε2": 13}, "interband_ε2": {"0.5 eV": 66, "0.75 eV": 40, "1 eV": 25, "1.25 eV": 27, "1.5 eV": 23, "2 eV": 13, "3 eV": 11, "5 eV": 11}, "plasmonic_quality_−ε1/ε2_at_633_nm": 0.13, "colour_CIELAB": {"L*": 73, "a*": 3, "b*": 6, "C*": 7}, "sunlight_absorbed_by_an_opaque_piece_percent": 44, "daylight_through_a_10_nm_film_percent": 35, "width_of_hyperbolic_range_eV": 0.0, "absorption_of_a_small_sphere_in_water_um2_per_um3": {"400 to 700 nm": 19, "700 to 1350 nm": 6.2}, "mean_interband_ε2_from_800_to_2500_nm": 33}, "structure": {"cell": {"a": 4.198, "c": 10.21}, "sites": [["La", "2g", 0, 0.5, 0.2578], ["Ir", "1a", 0, 0, 0], ["Ir", "2g", 0, 0.5, 0.6203], ["Al", "1b", 0.5, 0.5, 0], ["Si", "1c", 0.5, 0.5, 0.5], ["Si", "1d", 0, 0, 0.5], ["Si", "2g", 0, 0.5, 0.859]], "relaxed_in": "r²SCAN", "starting_structure": "a calculated one from the Alexandria database"}, "ground_state": {"method": "r²SCAN", "program": "dft", "energy_above_hull_meV_per_atom": 59, "magnetic_order": "none"}, "notes_on_the_results": {"notes": ["The free electrons' plasma energy is 4.07 eV (4.7 across c and 2.2 along c). The plasmon is given for light polarised across c, where the crystal conducts best. That polarisation's ε₁ first rises through zero at 1.99 eV, but with an ε₂ of 12 that is too damped to count as a plasmon. The lowest zero that is sharp, or has little loss, is the plasmon at 16.06 eV.", "For light polarised across c, the ε₂ of the transitions between bands is already over 1 at 0.3 eV, the lowest energy that is looked at, so no onset is given. A clear window, in which it stays under 1 just above the plasmon, is looked for only where the plasmon lies under 5 eV.", "At 633 nm, by axis, ε is −0.51 + 12i across c and −4.1 + 17i along c. Depending on the polarisation, it reflects 46% across c and 56% along c, a contrast of 10 points.", "The absorption of a small sphere of it in water has no strong, clear peak between 0.5 and 5 eV, but rises to 40 μm² per μm³ by 5 eV. The sphere's plasmon needs ε₁ near −3.5 and a small ε₂.", "From 0.69 eV to 1.39 eV, ε₁ is negative for one polarisation and positive for another, and that is the widest of several such stretches. But to count as hyperbolic it has to be larger in size than ε₂ in both, and no such range is 0.05 eV wide. Within that stretch it comes nearest at 1.16 eV, where ε is −12 + 20i across c and 16 + 34i along c."]}, "run_times": {"this_property": ["r²SCAN single point with independent-particle optics (10 atoms, 384 k-points, 192-point k-mesh for the optics, 141 bands, k·p interpolation between the k-points): 93 s on 4 vCPUs (AMD EPYC)."]}}